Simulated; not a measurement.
{"formula": "CoHf3Se6", "space_group": "R-3", "property": "Bader charges", "method": {"name": "r²SCAN, with Bader's analysis of the density", "program": "our DFT code", "known_error": "In our tests on over 100 crystals, our DFT code's and VASP's mean charges of an element differed by 0.01 e in the median, and by about 0.3 e at most, in perchlorates, where our DFT code's match a calculation with all the electrons."}, "notes": ["A Bader charge is not an oxidation state: in a salt it's usually smaller, and in an alloy it also counts how the atoms share the space.", "Our own script averages the atoms' charges, and gives any maximum of the density on a bond between two like atoms of a non-metal or metalloid to those atoms.", "Electrons between the atoms, as in an electride, count as an atom's unless the density has a maximum there.", "The values leave out spin–orbit coupling.", "The remaining notes are on the crystal's structure and ground state.", "Without a U, r²SCAN can turn an insulating sulfide or selenide with moments into a metal, as r²SCAN did GaV₄S₈ in our tests, though most such metals had no gap in HSE06 either.", "r²SCAN can give a metal moments that are too large, or that the real one lacks, and can choose the wrong order.", "r²SCAN puts the magnetic metals Cr, Fe and Co too low in energy beside many of their compounds, so this crystal's energy above the hull may be too high."], "caution": "The crystal's structure or ground state is in some doubt; see the notes after the results.", "structure": {"cell": {"a": 6.459, "c": 18.339}, "sites": [["Co", "3a", 0, 0, 0], ["Hf", "3b", 0, 0, 0.5], ["Hf", "6c", 0, 0, 0.1664], ["Se", "18f", -0.0001, 0.3325, 0.4129]], "relaxed_in": "r²SCAN", "starting_structure": "a guess, made by putting other elements into a known structure and scaling its cell"}, "values": {"mean_charges_e": {"Co": 0.61, "Hf": 1.97, "Se": -1.09}, "mean_basin_volumes_Å3": {"Co": 12.4, "Hf": 13.3, "Se": 28.1}}, "ground_state": {"method": "r²SCAN", "program": "our DFT code", "energy_above_hull_meV_per_atom": 89, "magnetic_order": "antiferromagnetic", "kind_of_order_is_decided_in_this_method": false}, "notes_on_the_results": {"notes": ["The remaining notes are on the crystal's structure and ground state.", "The magnetic order is undecided, since the lowest states are too close to rank with confidence."]}, "run_times": {"this_property": ["Our DFT code, r²SCAN single point with Bader charges (20 atoms, 256 k-points, spin-polarised): 2.1 min on 16 vCPUs (AMD EPYC)."]}}